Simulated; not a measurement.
{"formula": "Y2SnSi", "space_group": "P2_1/m", "property": "Bader charges", "method": {"name": "r²SCAN, with Bader's analysis of the density", "program": "our DFT code", "known_error": "In our tests on over 100 crystals, our DFT code's and VASP's mean charges of an element differed by 0.01 e in the median, and by about 0.3 e at most, in perchlorates, where our DFT code's match a calculation with all the electrons."}, "notes": ["A Bader charge is not an oxidation state: in a salt it's usually smaller, and in an alloy it also counts how the atoms share the space.", "Our own script averages the atoms' charges, and gives any maximum of the density on a bond between two like atoms of a non-metal or metalloid to those atoms.", "Electrons between the atoms, as in an electride, count as an atom's unless the density has a maximum there.", "The values leave out spin–orbit coupling."], "structure": {"cell": {"a": 5.967, "b": 4.041, "c": 8.592, "beta": 107.78}, "sites": [["Y", "2e", 0.1916, 0.25, 0.4201], ["Y", "2e", 0.7252, 0.25, 0.9402], ["Sn", "2e", 0.622, 0.25, 0.2908], ["Si", "2e", 0.118, 0.25, 0.7945]], "relaxed_in": "r²SCAN", "starting_structure": "a calculated one from the Alexandria database"}, "values": {"mean_charges_e": {"Y": 1.53, "Sn": -1.39, "Si": -1.67}, "mean_basin_volumes_Å3": {"Y": 17.5, "Sn": 34.0, "Si": 29.8}}, "ground_state": {"method": "r²SCAN", "program": "our DFT code", "energy_above_hull_meV_per_atom": 44, "magnetic_order": "none"}, "run_times": {"this_property": ["Our DFT code, r²SCAN single point with Bader charges (8 atoms, 420 k-points): 10 s on 16 vCPUs (AMD EPYC)."]}}